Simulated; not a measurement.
{"formula": "C14H14N6O", "space_group": "Cc", "property": "orbital make-up of the electronic states", "method": {"name": "r²SCAN+rVV10, with Löwdin's projections of the states", "program": "our DFT code", "known_error": "In our tests on 61 crystals, our DFT code and VASP agreed within 0.05 eV on a centre and 1 point on a share nine times in ten, but another choice of orbitals often changes a share by 10 to 60% of itself, and typically moves a centre by 0.1 eV, or by 0.3 for an early metal's d and 0.7 for a metal's p."}, "notes": ["Our DFT code projects the states on free atoms' orbitals, made orthogonal by Löwdin's method, and our own script averages over energy, so counts and shares are approximate.", "A shell's centre is the mean energy of the middle 80% of its filled states, over all its element's atoms, and its marks are the means around their 10% and 90% points. Its count includes its share of the bonds, so a formally empty shell has one too.", "What a shell has below the lowest energy that is counted, as in the 2s bands of N, O and F, is left out, so its count can be short.", "Energies are from the valence-band top, and states are counted down to −12 eV. A shell may have gaps between its marks, so its centre is a mean and needn't be a level. Weight in a distant band can pull a mark far out, and the centre too.", "The shares of the highest filled and the lowest empty state are means over any states that are degenerate with them. Those within 0.3 eV can differ, since a flatter band nearby can outweigh that state.", "The rest of the states lies in shells that aren't named, such as most elements' outer s, or in no orbital, as between the atoms.", "The remaining notes are on the crystal's structure and ground state.", "In a crystal of molecules, the gap in r²SCAN+rVV10 was typically 35 to 45% narrower than by G₀W₀ in our tests."], "structure": {"cell": {"a": 13.181, "b": 12.17, "c": 8.372, "beta": 98.69}, "sites": [["C", "4a", 0, 0.0104, 0], ["C", "4a", 0.0383, 0.3301, 0.2901], ["C", "4a", 0.0652, 0.0362, 0.4391], ["C", "4a", 0.0609, 0.4431, 0.2867], ["C", "4a", 0.1244, 0.2797, 0.8722], ["C", "4a", 0.1275, 0.2618, 0.711], ["C", "4a", 0.1512, 0.4495, 0.224], ["C", "4a", 0.2325, 0.2603, 0.6973], ["C", "4a", 0.2619, 0.6932, 0.6148], ["C", "4a", 0.2688, 0.1003, 0.1401], ["C", "4a", 0.3058, 0.0307, 0.2649], ["C", "4a", 0.3528, 0.3862, 0.1342], ["C", "4a", 0.3556, 0.1, 0.3867], ["C", "4a", 0.4139, 0.4426, 0.5673], ["H", "4a", 0.0181, 0.5109, 0.325], ["H", "4a", 0.061, 0.2853, 0.9393], ["H", "4a", 0.0634, 0.2516, 0.6162], ["H", "4a", 0.1208, 0.0779, 0.3807], ["H", "4a", 0.1975, 0.4818, 0.6976], ["H", "4a", 0.2232, 0.0856, 0.0243], ["H", "4a", 0.2677, 0.2486, 0.59], ["H", "4a", 0.2982, 0.0575, 0.7668], ["H", "4a", 0.3755, 0.4028, 0.2626], ["H", "4a", 0.3875, 0.3669, 0.504], ["H", "4a", 0.3957, 0.0784, 0.5048], ["H", "4a", 0.4156, 0.3435, 0.0886], ["H", "4a", 0.4364, 0.423, 0.6954], ["H", "4a", 0.4734, 0.2103, 0.8302], ["O", "4a", 0.3276, 0.484, 0.0472], ["N", "4a", 0.1094, 0.2698, 0.2343], ["N", "4a", 0.1782, 0.3445, 0.1952], ["N", "4a", 0.2236, 0.2883, 0.9447], ["N", "4a", 0.2912, 0.2761, 0.8394], ["N", "4a", 0.2985, 0.2029, 0.1891], ["N", "4a", 0.3504, 0.2048, 0.3413]], "relaxed_in": "r²SCAN+rVV10", "starting_structure": "a measured one from the Crystallography Open Database"}, "values": {"filled_shells": {"C 2p": {"electrons_per_atom": 2.8, "centre_eV": -4.3, "lower_mark_eV": -9.0, "upper_mark_eV": -0.4}, "H 1s": {"electrons_per_atom": 0.7, "centre_eV": -5.93, "lower_mark_eV": -9.8, "upper_mark_eV": -2.9}, "O 2p": {"electrons_per_atom": 4.4, "centre_eV": -3.39, "lower_mark_eV": -7.6, "upper_mark_eV": -0.4}, "N 2p": {"electrons_per_atom": 3.2, "centre_eV": -4.13, "lower_mark_eV": -9.7, "upper_mark_eV": -0.4}}, "shares_within_0.3_eV_of_the_valence_band_top_percent": {"C 2p": 63, "N 2p": 27, "O 2p": 6, "H 1s": 2, "the rest": 1}, "shares_within_0.3_eV_of_the_conduction_band_bottom_percent": {"C 2p": 49, "N 2p": 40, "H 1s": 1, "the rest": 9}, "shares_of_the_highest_filled_state_percent": {"C 2p": 67, "N 2p": 31, "O 2p": 1, "the rest": 1}, "shares_of_the_lowest_empty_state_percent": {"C 2p": 46, "N 2p": 43, "H 1s": 1, "the rest": 10}}, "ground_state": {"method": "r²SCAN+rVV10", "program": "our DFT code", "energy_above_hull_meV_per_atom": 360, "magnetic_order": "none"}, "notes_on_the_results": {"notes": ["The remaining notes are on the crystal's structure and ground state.", "Its volume ends 5% smaller than in the measured structure from which it began. The calculation leaves out thermal and zero-point expansion."]}, "run_times": {"this_property": ["Our DFT code, r²SCAN+rVV10 single point with density of states (70 atoms, 3×3×3 k-mesh, 7×7×7 k-mesh for the density of states): 8.3 min on 16 vCPUs (Intel Xeon)."]}}